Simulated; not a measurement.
{"formula": "TiAs", "space_group": "P6_3/mmc", "property": "vacancy", "of": {"defect": "Ti vacancy", "charge": 0}, "method": {"name": "r²SCAN supercell, relaxed in a fixed cell", "program": "dft", "known_error": "In 25 pure metals the vacancy's energy was 0.3 eV from the measured one on average and up to 1.1 eV off; no alloy or metallic compound was checked, and of magnetic compounds only two oxides, whose O vacancies were 0.3 and 0.9 eV too high."}, "notes": ["It is in a supercell of 48 atoms that repeats every 9.5 Å.", "In the compound the chemical potential of Ti is at most its element's, and wherever it is lower, the vacancy costs less by as much."], "values": {"formation_energy_with_its_atom_put_in_its_element_eV": 2.36, "the_same_with_no_atom_moved_eV": 2.44, "element_as": "ω-Ti (space group P6/mmm, lower in r²SCAN than its usual form)", "change_of_net_moment_muB": 0.0}, "structure": {"cell": {"a": 3.672, "c": 6.039}, "sites": [["Ti", "2a", 0, 0, 0], ["As", "2c", "1/3", "2/3", 0.25]], "relaxed_in": "r²SCAN", "starting_structure": "a calculated one from the Materials Project"}, "ground_state": {"method": "r²SCAN", "program": "dft", "energy_above_hull_meV_per_atom": 7, "magnetic_order": "none"}, "notes_on_the_results": {"notes": ["Relaxing moves the nearest atoms: 6 As by 0.06 Å inwards; 2 Ti by 0.03 Å inwards.", "A learned potential (PET-OMat) gave DFT its first guess, and found no other low minimum by pushing the atoms around this vacancy.", "The remaining notes are on the crystal's structure and ground state.", "The crystal lies 7 meV per atom above another structure of this formula, one from the Materials Project in space group P6_3/mmc too but with its atoms arranged differently."]}, "run_times": {"this_property": ["The learned potential PET-OMat, relaxations of a supercell with a vacancy (47 atoms, 1 defect position): 26 s on 16 vCPUs (AMD EPYC).", "r²SCAN relaxation in a fixed cell, 2 runs (3×3×3 k-mesh, 4 steps): 18 s (48 atoms) and 19 s (47 atoms) on 16 vCPUs (AMD EPYC).", "r²SCAN single point, 4 runs (47 atoms): from 13 s (3×3×3 k-mesh) to 46 s (196 k-points) on 16 vCPUs (AMD EPYC), summing to 1.9 min.", "r²SCAN single point, 2 runs (4 atoms): 6 s (324 k-points) and 14 s (2,352 k-points) on 4 vCPUs (AMD EPYC).", "Together these used 48 vCPU-minutes.", "Its runs, timed or not, include those on the perfect crystal, but not any shared ones behind its element's energy."]}}